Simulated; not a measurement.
{"formula": "Cu2SnS3", "space_group": "Cc", "property": "phonon-limited electrical resistivity", "method": {"name": "An attempt at harmonic phonons and their coupling to the electrons by linear response in PBEsol, with spin–orbit coupling", "program": "dft", "known_error": "In our tests on 16 heavy metals it gave 0.6 to 1.3 times the measured resistivities, and typically 0.85 times."}, "notes": ["The second relaxation has no spin–orbit coupling.", "It's in PBEsol since we don't run r²SCAN's linear response with spin–orbit coupling.", "The remaining notes are on the crystal's structure and ground state.", "r²SCAN puts Cu's and Ag's filled d levels too high, so such a compound's gap is typically 0.6 to 1.1 eV too narrow, and can close."], "values": {"resistivity_300K_microohm_cm": null}, "structure": {"cell": {"a": 6.642, "b": 11.502, "c": 6.665, "beta": 109.64}, "sites": [["Cu", "4a", 0, 0.0819, 0], ["Cu", "4a", 0.0098, 0.2477, 0.4995], ["Sn", "4a", 0.0211, 0.4072, 0.0168], ["S", "4a", 0.371, 0.0904, 0.1171], ["S", "4a", 0.3756, 0.2606, 0.6352], ["S", "4a", 0.4062, 0.4155, 0.1353]], "relaxed_in": "r²SCAN", "starting_structure": "a measured one from the Crystallography Open Database"}, "ground_state": {"method": "r²SCAN", "program": "dft", "energy_above_hull_meV_per_atom": 19, "magnetic_order": "none"}, "notes_on_the_results": {"notes": ["No value is given. Its phonons are real at the calculated wavevectors but come out imaginary between them, as they do in a crystal that is nearly unstable, or on a mesh that is too coarse. One such is 0.4i meV, at q = (0.04, 0.12, −0.06) in the reciprocal axes of the cell that is given, which may be a real instability or the interpolation's fault. There were 2 runs, in which the phonons' mesh, the k-points and the Fermi surface's mesh stood for supercells of the following widths. At 11, 34 and 91 Å, some phonons came out imaginary between the calculated wavevectors. At 13, 40 and 105 Å, the run lacked the memory. For the linear response, the crystal was first relaxed again in PBEsol, where its volume is 2.3% smaller."]}, "run_times": {"this_property": ["PBEsol single point (12 atoms, 36 k-points): 12 s on 4 vCPUs (Intel Xeon).", "PBEsol single point (12 atoms, 448 k-points): 17 s on 16 vCPUs (AMD EPYC).", "PBEsol relaxation (12 atoms, 180 k-points, 6 steps): 15 s on 16 vCPUs (AMD EPYC).", "PBEsol+SOC DFPT electron–phonon coupling with its ground state, Boltzmann resistivity and Eliashberg equations, stopped early after an imaginary phonon (12 atoms, 162 k-points, 6-point q-mesh): 14 h on 60 vCPUs (Intel Xeon).", "PBEsol+SOC DFPT electron–phonon coupling with its ground state, Boltzmann resistivity and Eliashberg equations, out of memory (12 atoms, 216 k-points, 8-point q-mesh): 60 min on 60 vCPUs (Intel Xeon).", "PBEsol+SOC DFPT electron–phonon coupling with its ground state, Boltzmann resistivity and Eliashberg equations, out of memory (12 atoms, 216 k-points, 8-point q-mesh): 16 h on 60 vCPUs (Intel Xeon).", "Together these used 1856 vCPU-hours."]}}